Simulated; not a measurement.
{"formula": "Mg2TiNbN4", "space_group": "P2/m", "property": "relaxed structure and formation energy", "method": {"name": "r²SCAN", "program": "dft", "known_error": "On compounds other than oxides and halides in our tests, it missed measured formation enthalpies by 0.06 eV per atom and volumes by 1.6% on average. Its competing phases and elements may have used any of our builds. Put on one zero, their energies agreed within 0.13 meV per atom in nine of ten, but about one magnetic run in fifty ended in another state."}, "notes": ["A learned potential took the relaxation's first steps, and DFT finished it. No distortion of lower symmetry was looked for, except any that an order of spins or orbitals brings, so the crystal may be unstable against one.", "The hull is built from a list of measured and predicted phases of these elements, in the same method. Most of those were relaxed by a learned potential and then loosely by DFT, which in a few left the potential's cell as it was.", "In our tests the cohesive energies of 22 transition metals missed by 0.4 eV per atom on average, and a compound carries its elements' errors in proportion.", "The states at the Fermi level are averaged over about 0.1 eV.", "A label such as Mg1 counts that element's sites, in the structure's order.", "The formation energy is relative to hcp Mg, ω-Ti (lower in r²SCAN than its usual form), bcc Nb and N₂ molecules.", "Our list of phases has no other structure of this formula, so none was compared."], "structure": {"cell": {"a": 5.261, "b": 3.037, "c": 5.356, "beta": 108.95}, "sites": [["Mg", "1a", 0, 0, 0], ["Mg", "1e", 0.5, 0.5, 0], ["Ti", "1f", 0, 0.5, 0.5], ["Nb", "1g", 0.5, 0, 0.5], ["N", "2m", 0.2432, 0, 0.7341], ["N", "2n", 0.2505, 0.5, 0.2602]], "relaxed_in": "r²SCAN", "before_relaxation": {"source": "a calculated one from the Alexandria database", "space_group": "P2/m", "cell": {"a": 5.295, "b": 3.058, "c": 5.402, "beta": 108.96}, "sites": [["Mg", "1a", 0, 0, 0], ["Mg", "1e", 0.5, 0.5, 0], ["Ti", "1f", 0, 0.5, 0.5], ["Nb", "1g", 0.5, 0, 0.5], ["N", "2m", 0.2419, 0, 0.7347], ["N", "2n", 0.2497, 0.5, 0.259]]}}, "values": {"formation_energy_eV_per_atom": -1.397, "energy_above_hull_meV_per_atom": 42, "cohesive_energy_eV_per_atom": 5.61, "band_gap_eV": 0.0, "states_at_fermi_level_per_eV_per_atom": 0.25, "unenhanced_sommerfeld_coefficient_mJ_per_K2_per_mol_of_atoms": 0.59, "density_g_per_cm3": 5.04, "volume_Å3_per_atom": 10.12, "magnetic_order": "none", "dimensions_of_bonding": 3, "is_polar": false, "nearest_neighbours_Å": {"Ti–N": 2.11, "Nb–N": 2.12, "Mg–N": 2.19}, "neighbours": {"Mg1": "6 N (4 at 2.19 and 2 at 2.20 Å) [MgN₆ octahedron, angles 87 to 93°]", "Mg2": "6 N (2 at 2.20 and 4 at 2.22 Å) [MgN₆ octahedron, angles 87 to 93°]", "Ti": "6 N (4 at 2.11 and 2 at 2.12 Å), 2 Ti at 3.04 Å and 4 Nb at 3.04 Å [TiN₆ octahedron]", "Nb": "6 N (2 at 2.12 and 4 at 2.14 Å), 2 Nb at 3.04 Å and 4 Ti at 3.04 Å [NbN₆ octahedron]", "N1": "2 Ti at 2.11 Å, 1 Nb at 2.12 Å and 3 Mg (1 at 2.20 and 2 at 2.22 Å)", "N2": "1 Ti at 2.12 Å, 2 Nb at 2.14 Å and 3 Mg (2 at 2.19 and 1 at 2.20 Å)"}, "shortest_distances_of_other_pairs_Å": {"Mg–Mg": 3.04, "Mg–Ti": 3.08, "Mg–Nb": 3.08}, "lowest_mixture_of_other_formulas": [{"formula": "Mg2NbN3", "space_group": "C2/c", "share_of_atoms": 0.375, "formation_energy_eV_per_atom": -1.241, "structure_is_from": "the Materials Project"}, {"formula": "MgTiN2", "space_group": "R-3m", "share_of_atoms": 0.375, "formation_energy_eV_per_atom": -1.564, "structure_is_from": "the Materials Project"}, {"formula": "MgTiNb2N4", "space_group": "Pnnm", "share_of_atoms": 0.25, "formation_energy_eV_per_atom": -1.547, "structure_is_from": "our own calculations"}], "energy_above_that_mixture_meV_per_atom": 42}, "notes_on_the_results": {"notes": ["Through its 6 N, Mg1 shares edges with 6 Mg, 4 Ti and 2 Nb, and corners with 6 Nb. Through its 6 N, Mg2 shares edges with 6 Mg, 2 Ti and 4 Nb, and corners with 6 Ti. Through its 6 N, Ti shares edges with 6 Mg, 2 Ti and 4 Nb, and corners with 6 Mg. Through its 6 N, Nb shares edges with 6 Mg, 4 Ti and 2 Nb, and corners with 6 Mg.", "No lower state came from starting with parallel or opposed spins."]}, "run_times": {"relaxation_and_ground_state": ["The learned potential PET-MAD, first guess at the structure, which DFT may not use (8 atoms): 10 s on 4 vCPUs (AMD EPYC).", "r²SCAN single point, 8 runs (8 atoms): from 7 s (384 k-points, light settings) to 13 s (384 k-points, spin-polarised, light settings) on 4 vCPUs (AMD EPYC), summing to 75 s.", "r²SCAN single point, 5 runs: from 8 s (8 atoms, 1,008 k-points) to 11 s (16 atoms, 216 k-points, spin-polarised, light settings) on 16 vCPUs (AMD EPYC), summing to 44 s.", "r²SCAN relaxation (8 atoms, 432 k-points, 6 steps): 11 s on 16 vCPUs (AMD EPYC).", "r²SCAN single point with band energies (8 atoms, 560 k-points, bands at 684 k-points): 9 s on 16 vCPUs (AMD EPYC).", "Together these used 23 vCPU-minutes."]}}